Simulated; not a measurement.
{"formula": "Ba3Sn2O7", "space_group": "I4/mmm", "property": "vacancy", "of": {"defect": "Ba vacancy", "site": ["Ba", "4e", 0, 0, 0.1853], "charge": 0}, "method": {"name": "r²SCAN supercell, relaxed in a fixed cell", "program": "dft", "known_error": "In 25 pure metals the vacancy's energy was 0.3 eV from the measured one on average and up to 1.1 eV off, and five vacancies other than O's in compounds with a gap were 0.2 to 1.1 eV too low; no alloy or metallic compound was checked, and of magnetic compounds only two oxides, whose O vacancies were 0.3 and 0.9 eV too high."}, "notes": ["It is in a supercell of 108 atoms that repeats every 12.4 Å.", "In the compound the chemical potential of Ba is at most its element's, and wherever it is lower, the vacancy costs less by as much.", "Only the neutral defect was calculated, though in a crystal with a gap a charged one may cost less.", "An element's sites are numbered in the order in which the structure lists them.", "The values leave out spin–orbit coupling.", "The remaining notes are on the crystal's structure and ground state.", "The gap in r²SCAN is typically 20 to 30% too narrow, by our tests."], "caution": "Some of these results are doubtful; see the notes after them.", "structure": {"cell": {"a": 4.148, "c": 21.564}, "sites": [["Ba", "2a", 0, 0, 0], ["Ba", "4e", 0, 0, 0.1853], ["Sn", "4e", 0, 0, 0.4038], ["O", "2b", 0, 0, 0.5], ["O", "4e", 0, 0, 0.3084], ["O", "8g", 0, 0.5, 0.0952]], "relaxed_in": "r²SCAN", "starting_structure": "a calculated one from the Open Quantum Materials Database"}, "values": {"formation_energy_with_its_atom_put_in_its_element_eV": 9.25, "the_same_with_no_atom_moved_eV": 10.16, "element_as": "bcc Ba (space group Im-3m)", "change_of_net_moment_muB": 2.0}, "ground_state": {"method": "r²SCAN", "program": "dft", "energy_above_hull_meV_per_atom": 0, "magnetic_order": "none"}, "notes_on_the_results": {"notes": ["Of the sites that DFT relaxed, the cheapest is Ba2.", "Relaxing moves the nearest atoms: 9 O by 0.15 Å outwards on average.", "The crystal's gap in r²SCAN is 2.62 eV, and the vacancy leaves 2.0 holes in the valence band or near it.", "Many real oxides, nitrides and halides trap a hole on one or two anions beside a cation's vacancy, and a functional without exact exchange tends to spread it. So such a vacancy's empty levels may lie much deeper in the gap, and nothing here shows that it is a shallow acceptor.", "A learned potential (PET-OMat) gave DFT its first guesses, and found no other low minimum by pushing the atoms around this vacancy. Five further starting structures for DFT had a new bond between two of the vacancy's anions. Those gave no clearly lower form. Also relaxed: Ba2 from a starting structure with bonded anions, 0.31 eV higher (its largest move is O's 2.60 Å, its shortest new contact is O–O at 1.49 Å and its highest filled level lies about 0.7 eV above the valence band); Ba1 from its first guess, 0.69 eV higher (its largest move is O's 0.13 Å); Ba2 from a starting structure with bonded anions, 0.76 eV higher (its largest move is O's 1.35 Å and its shortest new contact is O–O at 1.54 Å); Ba2 from a starting structure with bonded anions, 1.46 eV higher; Ba1 from a starting structure with bonded anions, 1.71 eV higher; Ba1 from a starting structure with bonded anions, 2.16 eV higher."]}, "run_times": {"this_property": ["The learned potential PET-OMat, relaxations of a supercell with a vacancy (107 atoms, 2 defect positions): 68 s on 16 vCPUs (AMD EPYC).", "r²SCAN relaxation in a fixed cell, 10 runs (9 k-points): from 32 s (107 atoms, 4 steps) to 3.1 min (107 atoms, 9 steps) on 16 vCPUs, summing to 17 min.", "r²SCAN single point, 21 runs (107 atoms, spin-polarised): from 31 s to 4.6 min (both of those: 9 k-points) on 16 vCPUs, summing to 41 min.", "r²SCAN single point, 2 runs (12 atoms): 7 s (81 k-points) and 11 s (144 k-points) on 4 vCPUs (Intel Xeon 6975P-C).", "Together these used 16 vCPU-hours.", "Its runs, timed or not, include those on the perfect crystal, but not any shared ones behind its element's energy."]}}